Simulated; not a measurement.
{"formula": "Cr6MnFe", "space_group": "P4/mmm", "property": "magnetocrystalline anisotropy and orbital moments", "method": {"name": "r²SCAN with spin–orbit coupling, in the projected form, by second variation, summed by tetrahedra, without the spins' canting", "program": "dft", "known_error": "On 20 ferromagnetic metals in our tests, given their measured structures and orders, it had the measured easy direction for 16 and the anisotropy constant within a factor of two for 10, but another order can reverse its sign. r²SCAN has no unique form for spins that can tilt. On 60 random magnets with small cells, in the DFT code but with smearing, older PAW data and coarser k-meshes, the spin–orbit part in its multicollinear form, which we trust less, differed from the projected form's by a median of 21%, and had the other sign for 6."}, "notes": ["The anisotropy is for 0 K, and includes the dipolar energy. We haven't tested the orbital moments against measurements.", "The remaining notes are on the crystal's structure and ground state.", "r²SCAN puts the magnetic metals Cr, Fe and Co too low in energy beside many of their compounds, so one that has been made can seem unstable, most of all where that element is among its competing phases.", "r²SCAN can give a metal moments that are too large, or that the real one lacks, and can choose the wrong order.", "r²SCAN's large moments on Cr made several metals' volumes over 5% too large in our tests."], "structure": {"cell": {"a": 4.168, "c": 5.893}, "sites": [["Cr", "1a", 0, 0, 0], ["Cr", "1d", 0.5, 0.5, 0.5], ["Cr", "4i", 0, 0.5, 0.247], ["Mn", "1b", 0, 0, 0.5], ["Fe", "1c", 0.5, 0.5, 0]], "relaxed_in": "r²SCAN", "starting_structure": "a calculated one from the Open Quantum Materials Database"}, "values": {"anisotropy_constant_MJ_per_m3": -0.092, "anisotropy_energy_meV_per_magnetic_atom": -0.0073, "easy_plane_at_right_angles_to": "c", "direction_is_clear_of_the_k_point_error": true, "spin_magnetisation_T": 0.12, "orbital_moments_μB": {"spins along c": {"Cr1": -0.01, "Cr2": -0.014, "Cr3": -0.009, "Mn": 0.007, "Fe": 0.03}, "spins along a": {"Cr1": -0.013, "Cr2": -0.011, "Cr3": -0.01, "Mn": 0.007, "Fe": 0.031}}}, "ground_state": {"method": "r²SCAN", "program": "dft", "energy_above_hull_meV_per_atom": 124, "magnetic_order": "ferrimagnetic"}, "notes_on_the_results": {"notes": ["In the calculated order, spins are opposed in all of the Cr1–Cr3 pairs at 2.54 Å and in all of the Cr3–Fe pairs at 2.54 Å. An element's sites are numbered as they come in the structure. The real crystal's pattern can be another.", "Spin–orbit coupling is added to the collinear state by second variation. In r²SCAN the spin moments within atomic spheres are Cr1 −2.53, Cr2 −2.63, Cr3 2.47, Mn −3.40, Fe −0.52 μB. The magnetic atoms are taken to be those of Cr1, Cr2, Cr3, Mn and Fe.", "The spins lie in the plane at right angles to c. Along c they cost 0.0073 meV per magnetic atom more, so K = −0.092 MJ/m³, to within about 0.004 from the k-points and how they are summed.", "In meV per magnetic atom, the energy along a less that along c is made of −0.0048 from spin–orbit coupling in second variation with smearing, +0.0002 from removing the smearing and −0.0027 from the dipolar fields between the atoms (without a sample's shape). Half the change in each element's spin–orbit energy is Cr −0.0038, Mn +0.0024, Fe −0.0035. That splits what two elements cause together equally between them, and would add up to the first part if second order were exact.", "Orbital moments are means over a site's atoms, projected on orthogonalised (Löwdin) atomic orbitals, in second variation, and positive where parallel to the atom's spin.", "The anisotropy field 2|K|/M would be 1.94 T, but no field, magnetic hardness or energy product is given as a value where μ₀M is under 0.2 T.", "The dipolar part is summed over the spin density of the run without spin–orbit coupling. It leaves out each atom's field on itself, taking an atom to be all the points that lie nearest to it. With touching spheres as the atoms, it would be −0.0028 meV per magnetic atom, in place of −0.0027.", "In its projected form, r²SCAN sees the spin density only along the direction that is being tested, so a tilt of the spins away from that direction has no exchange field. Symmetry lets the spins cant when they lie along some of these directions. The projected form leaves out the energy of that canting, which can exceed the whole anisotropy, and reverse its sign.", "The finest k-mesh has 4,536 points. The directions' energies are summed on it by tetrahedra, which have no smearing but converge more slowly with the k-mesh. The density, the spin and orbital moments and the elements' shares have a Gaussian smearing of 0.1 eV. The PAW data and the cutoff, of 561 eV, are the defaults of the DFT code."]}, "run_times": {"this_property": ["r²SCAN single point (8 atoms, 567 k-points, spin-polarised): 26 s on 4 vCPUs (Intel Xeon).", "NumPy and SciPy, dipolar sum over the spin density: 5 s on 4 vCPUs (Intel Xeon).", "r²SCAN single point with force-theorem magnetic anisotropy, continued from the converged state (8 atoms, 567 k-points, 4,536-point k-mesh for the non-self-consistent bands, spin-polarised): 3.8 min on 4 vCPUs (Intel Xeon).", "Together these used 17 vCPU-minutes."]}}